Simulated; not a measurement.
{"property": "adsorption energy", "adsorbate": "SiH4", "adsorbate_name": "silane", "adsorbate_formula": "H4Si", "surface": "bare Ta(110)", "series": ["Adsorption of the hydrides of Si, P, S and Cl on bare Ta(110), changing the element", "Adsorption of the chlorosilanes on bare Ta(110), changing the number of Cl", "Adsorption of the dimethylaminosilanes on bare Ta(110), changing the number of amino groups", "Adsorption of the compounds SiX4 on bare Ta(110), changing the ligands", "Adsorption of the compounds MH4 on bare Ta(110), changing the central atom M", "Adsorption of SiH4 on the close-packed faces of bare metals, changing the metal"], "definition": "The energy of the slab with one adsorbate, less those of the relaxed clean slab and the free adsorbate, so that a negative one means binding. It has no zero-point, thermal or spin–orbit term.", "method": "Plane-wave PAW DFT, with a dipole correction and Gaussian smearing of 0.2 eV, extrapolated to none. r²SCAN+rVV10 relaxed the slabs at a cutoff of 570 eV with a shifted 3×3 mesh. rev-vdW-DF2, vdW-DF2 and RPBE each relaxed the lowest structure and its references again, with no search of its own (so a looser form may be lower in it) and with the slab scaled to its own lattice, at 510 eV (570 for vdW-DF2). The free adsorbate is in a box, at Γ with 0.01 eV of smearing. The DFT code's cutoffs are the middle of a smooth edge, and its single points have its search for lower electronic states. The slab's runs have no spin.", "slab": "The slab was cut from the bulk crystal, with 4 atomic layers. The lowest 2 are held at the bulk's places. Its cell has 64 Ta, and one adsorbate on one side, which is 0.81 per nm².", "search": "The learned potential PET-MAD with D3 and another learned potential proposed poses from 208 starts and 48 further moves. DFT took a few steps in 9 trials, and went on to relax 3. The search was for the whole molecule, and didn't look for its reactions, whose products may lie much lower. Starts were put in contact, so a barrier may lie between the gas and a structure here.", "known_errors": "Against 21 measured energies of atoms, CH₃, CO and NO on late transition metals, most at a higher coverage than ours, r²SCAN+rVV10 failed our check. It missed them by 0.55 eV on average (23% of their mean), always binding too strongly, and changes between like cases by 0.14 eV (38%). The other methods' errors in the energies were 20% in rev-vdW-DF2, 8% in vdW-DF2 and 8% in RPBE. For CO and NO alone r²SCAN+rVV10's error was 51%, and it put CO on another site on 4 of 5 metals where it is measured on top. None of those adsorbates had Si. Against the RPA on its own structures, on Cu, Ru, Mo and TiN, r²SCAN+rVV10 bound molecules more strongly by 0.42 eV on average (44%, in 38 cases), and atoms and radicals by 0.45 eV (12%, in 17). rev-vdW-DF2 did so by 21% and 13%. In 70 random cases, two searches that were at least as thorough as this one differed by over 0.05 eV in five (by up to 1.2 eV, or about 50%), and in a sixth only one of them found a minimum with the molecule whole. So a lower structure is missed in a few per cent or more. In 25 cases, 1.3 to 2 times the area moved the energy by 0.02 eV on average (1%), and 0.19 at most. On ten metallic faces two more held layers moved CO's and O's energies by 0.06 eV on average (2%), and by 0.13 at most.", "outcome": "No start stayed whole when DFT relaxed it, even one that began with no bond to the surface, so there is no value for the whole adsorbate. The rest is for the lowest product of those starts or of the same at other sites, which needn't be the lowest that there is.", "energy_of_that_product_eV": {"r²SCAN+rVV10": -4.67, "rev-vdW-DF2": -3.95, "vdW-DF2": -2.77, "RPBE": -3.5}, "agreement": "The 4 functionals agree on the sign. They span 1.90 eV, or 41% of r²SCAN+rVV10's value.", "in_r²SCAN+rVV10": {"geometry": {"about": "A bond here is a distance within 0.4 Å of the sum of two covalent radii, or 0.3 Å with H.", "binding": "It is split into SiH (bonded to the surface's Ta) and 3 × H (bonded to the surface's Ta). Within the adsorbate 3 Si–H bonds opened.", "bonds_to_the_surface": {"adsorbate Si (which had bonds to 4 H) to surface Ta": {"ang": [2.53, 2.53, 2.66, 3.06], "bond_index_ICOBI": [0.66, 0.66, 0.54, 0.27]}, "adsorbate H (which had bonds to 1 Si) to surface Ta": {"ang": [1.99, 1.99, 2.0, 2.01, 2.01, 2.04, 2.05, 2.06, 2.06], "bond_index_ICOBI": [0.26, 0.26, 0.25, 0.23, 0.23, 0.24, 0.24, 0.23, 0.23]}}, "height_of_its_lowest_Si_over_the_outermost_Ta_ang": 1.77, "its_most_changed_bonds_free_and_adsorbed_ang": {"Si–H": [[1.481, 1.493]]}, "largest_move_in_the_slab_but_for_H_ang": {"Ta": 0.17}, "shortest_distance_to_its_periodic_images_ang": 5.98}, "rVV10's_term_within_the_whole_eV": -0.28, "bader_charges_e": {"net_on_the_adsorbate's_atoms": -2.42, "at_its_closest_bonds_before_and_after": {"adsorbate H (which had bonds to 1 Si)": [-0.69, -0.58], "adsorbate Si (which had bonds to 4 H)": [2.77, 0.01], "surface Ta": [-0.13, 0.27]}}, "dipole_of_the_free_adsorbate_debye": 0.0, "work_function_clean_and_covered_eV": [4.98, 4.89], "d_band_centre_of_the_clean_site_from_the_fermi_level_eV": {"Ta": 1.24}, "other_relaxed_structures": [{"binding": "It is split into SiH (bonded to the surface's Ta) and 3 × H (bonded to the surface's Ta). Within the adsorbate 3 Si–H bonds opened.", "energy_from_the_same_zero_eV": -4.36}], "structure": {"about": "In Å, from the slab's nearest atom, with z along the outward normal.", "cell_ang": [[11.41, 0.0, 0.0], [-3.803, 10.757, 0.0], [0.0, 0.0, 24.0]], "adsorbate": ["Si 4.12 1.12 1.80", "H 7.16 -1.03 1.12", "H 1.42 0.88 1.09", "H 3.45 3.75 1.09", "H 3.93 1.25 3.27"], "nearest_atoms_of_the_slab": ["Ta 0.00 0.00 0.00", "Ta 3.80 5.38 0.00", "Ta 5.78 -0.05 0.08", "Ta 4.86 2.78 0.03", "Ta 2.80 -0.13 0.03", "Ta 6.74 -2.72 0.05", "Ta 8.61 -0.07 0.05", "Ta 2.02 2.61 0.15", "Ta 0.95 5.37 0.00", "Ta -0.94 2.70 0.00", "Ta 9.60 -2.75 -0.03", "Ta 0.99 1.33 -2.23", "Ta 2.88 4.00 -2.23", "Ta 7.66 -1.38 -2.23", "Ta 1.01 -2.72 0.00", "Ta 6.71 5.34 0.00", "Ta 3.88 -2.75 0.00", "Ta 7.69 2.64 0.00"]}}, "as_the_other_functionals_relaxed_it": {"rev-vdW-DF2": {"lattice_longer_by_percent": 0.2, "bond_from_its_Si_to_Ta_ang": 2.54}, "vdW-DF2": {"lattice_longer_by_percent": 2.7, "bond_from_its_Si_to_Ta_ang": 2.59}, "RPBE": {"lattice_longer_by_percent": 1.4, "bond_from_its_Si_to_Ta_ang": 2.56}}, "orbital_levels_from_the_vacuum_eV": {"about": "An empty level within 1.2 eV of the vacuum is left out.", "r²SCAN+rVV10": {"free_adsorbate": {"highest_filled": -8.83}}}, "runs_below": "They are those on the slab with its adsorbate, and any that ran out of memory. The references' had like inputs, and are left out with their warnings. The first steps were stopped after six on purpose, which the DFT code can call a failure.", "run_times": ["relaxations with a learned potential, and not DFT (69 atoms): 24 s on one shared H100.", "search for poses with the learned potential PET-MAD-S 1.6.0 and D3 (69 atoms): 599 s on 16 vCPUs (AMD EPYC).", "run in the DFT code that needed more memory, 10 runs: 229 to 841 s each on 8 vCPUs (AMD EPYC).", "r²SCAN+rVV10 first steps from several poses in the DFT code, 3 runs (69 atoms): 821 to 1,881 s each on 16 vCPUs (AMD EPYC).", "r²SCAN+rVV10 relaxation, 2 runs (69 atoms): 397 to 1,639 s each on 16 vCPUs (AMD EPYC).", "r²SCAN+rVV10 single point (69 atoms): 892 s on 16 vCPUs (AMD EPYC).", "r²SCAN+rVV10 single point (69 atoms): 834 s on 8 vCPUs (AMD EPYC).", "rev-vdW-DF2 relaxation (69 atoms): 556 s on 8 vCPUs (AMD EPYC).", "rev-vdW-DF2 single point (69 atoms): 258 s on 8 vCPUs (AMD EPYC).", "vdW-DF2 relaxation (69 atoms): 402 s on 16 vCPUs (AMD EPYC).", "vdW-DF2 single point (69 atoms): 262 s on 8 vCPUs (AMD EPYC).", "RPBE relaxation (69 atoms): 435 s on 8 vCPUs (AMD EPYC).", "RPBE single point (69 atoms): 273 s on 8 vCPUs (AMD EPYC)."]}